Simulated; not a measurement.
{"formula": "CsLiBr2", "space_group": "P4/nmm", "property": "Bader charges", "method": {"name": "r²SCAN+rVV10, with Bader's analysis of the density", "program": "our DFT code", "known_error": "In our tests on over 100 crystals, our DFT code's and VASP's mean charges of an element differed by 0.01 e in the median, and by about 0.3 e at most, in perchlorates, where our DFT code's match a calculation with all the electrons."}, "notes": ["A Bader charge is not an oxidation state: in a salt it's usually smaller, and in an alloy it also counts how the atoms share the space.", "Our own script averages the atoms' charges, and gives any maximum of the density on a bond between two like atoms of a non-metal or metalloid to those atoms.", "The remaining notes are on the crystal's structure and ground state.", "The gap of a halide in r²SCAN+rVV10 is typically 25 to 35% too narrow, by our tests."], "structure": {"origin_choice": 2, "cell": {"a": 5.135, "c": 9.798}, "sites": [["Cs", "2c", 0.25, 0.25, 0.2982], ["Li", "2c", 0.25, 0.25, 0.9157], ["Br", "2a", 0.75, 0.25, 0], ["Br", "2c", 0.25, 0.25, 0.6627]], "relaxed_in": "r²SCAN+rVV10", "starting_structure": "a calculated one from the Materials Project"}, "values": {"mean_charges_e": {"Cs": 0.84, "Li": 0.9, "Br": -0.87}, "mean_basin_volumes_Å3": {"Cs": 38.6, "Li": 3.9, "Br": 42.4}}, "ground_state": {"method": "r²SCAN+rVV10", "program": "our DFT code", "energy_above_hull_meV_per_atom": 1, "magnetic_order": "none"}, "run_times": {"this_property": ["Our DFT code, r²SCAN+rVV10 single point with Bader charges (8 atoms, 150 k-points): 12 s on 4 vCPUs (AMD EPYC)."]}}